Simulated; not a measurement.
{"formula": "Ca2GaAlO5", "space_group": "Cmc2_1", "property": "band gap", "method": {"name": "HSE06, without phonons or spin–orbit coupling, but for the values that name the coupling", "program": "dft", "known_error": "In our tests on crystals other than halides to which it gave 4 to 6 eV, HSE06 missed 14 measured band gaps by 0.4 eV on average, nearly always too narrow, and 28 edges of absorption by as much, either way."}, "notes": ["HSE06's band edges were sought on its k-mesh, at points where the ground state's bands lie at or near their edges, and where its own levels pointed to a narrower gap. So a place that symmetry doesn't fix is usually taken from those bands, and is only rough.", "Coordinates of k are in the reciprocal axes of the conventional cell."], "caution": "The crystal's structure or ground state is in some doubt; see the notes after the results.", "values": {"band_gap_eV": 5.23, "gap_type": "indirect", "valence_top_at": "near k = (0.34, 1, 0)", "conduction_bottom_at": "Γ", "least_direct_gap_eV": 5.41, "least_direct_gap_at": "Γ", "band_gap_with_spin_orbit_eV": 5.23}, "structure": {"cell": {"a": 3.118, "b": 12.5, "c": 10.333}, "sites": [["Ca", "4a", 0, 0.0959, 0], ["Ca", "4a", 0, 0.1471, 0.3735], ["Ga", "4a", 0, 0.2203, 0.6514], ["Al", "4a", 0, 0.4671, 0.2252], ["O", "4a", 0, 0.0549, 0.6424], ["O", "4a", 0, 0.2759, 0.0209], ["O", "4a", 0, 0.3138, 0.2702], ["O", "4a", 0, 0.3761, 0.6766], ["O", "4a", 0, 0.4946, 0.8892]], "relaxed_in": "r²SCAN", "starting_structure": "a calculated one from the Alexandria database"}, "ground_state": {"method": "r²SCAN", "program": "dft", "energy_above_hull_meV_per_atom": 64, "band_gap_eV": 4.21, "magnetic_order": "none"}, "notes_on_the_results": {"notes": ["Spin–orbit coupling doesn't change the gap in r²SCAN on this structure, and so is taken not to change HSE06's.", "The remaining notes are on the crystal's structure and ground state.", "The crystal lies 64 meV per atom above another structure of this formula, one from OQMD in space group Ima2."]}, "run_times": {"this_property": ["HSE06 single point with band energies (18 atoms, 24 k-points, bands at 4 k-points): 26 s on 16 vCPUs (Intel Xeon).", "r²SCAN+SOC single point with band energies (18 atoms, 81 k-points, with a search for the band edges over many further k-points): 2.3 min on 16 vCPUs (Intel Xeon).", "Together these used 44 vCPU-minutes.", "Of these, the runs added for a study of the band edges with spin–orbit coupling (methods run: r²SCAN+SOC) used 37 vCPU-minutes.", "A calculation may also rest on runs that weren't added for it."]}}